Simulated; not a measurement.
{"formula": "Ca3Au2Al7", "space_group": "R-3m", "property": "plasma frequency and Fermi velocity", "method": {"name": "r²SCAN", "program": "The DFT code and BoltzTraP2 26.3.1", "known_error": "In our tests on 28 metals, its plasma frequencies missed the measured ones by 13% in the median and were mostly too high, most of all in the magnets Fe and FeSn, at 1.7 and 2.6 times the measured."}, "notes": ["BoltzTraP2 interpolated the bands from 266 irreducible k-points. The sums over the Fermi surface are at 300 K, without spin–orbit coupling. The plasma frequency is Drude's, unscreened. All electrons are taken to have one mean free path λ, which isn't calculated. Correlations that make electrons heavier are left out."], "values": {"plasma_frequency_eV": 4.66, "rms_fermi_velocity_1e5_m_per_s": 6.73, "resistivity_times_mean_free_path_1e-16_ohm_m2": 16.2, "lowest_plasma_frequency_eV": 3.27, "highest_plasma_frequency_eV": 5.22, "resistivity_times_mean_free_path_along_best_axis_1e-16_ohm_m2": 13.1, "resistivity_times_mean_free_path_along_worst_axis_1e-16_ohm_m2": 30.3}, "structure": {"cell": {"a": 5.617, "c": 26.431}, "sites": [["Ca", "3a", 0, 0, 0], ["Ca", "6c", 0, 0, 0.1438], ["Au", "6c", 0, 0, 0.3359], ["Al", "3b", 0, 0, 0.5], ["Al", "18h", 0.1635, 0.8365, 0.2526]], "relaxed_in": "r²SCAN", "starting_structure": "a calculated one from the Alexandria database"}, "ground_state": {"method": "r²SCAN", "program": "dft", "energy_above_hull_meV_per_atom": 41, "magnetic_order": "none"}, "notes_on_the_results": {"notes": ["The plasma frequency is 5.22 eV in the ab plane and 3.27 along c, with a root mean square of 4.66. On their own k-mesh, these sums have 0.37 states per eV and atom at the Fermi level.", "The resistivity times λ is 13.1 × 10⁻¹⁶ Ω m² in the ab plane and 30.3 along c, with a harmonic mean of 16.2."]}, "run_times": {"this_property": ["r²SCAN single point with band energies (12 atoms, 196 k-points, bands at 42 k-points): 17 s on 4 vCPUs (AMD EPYC).", "r²SCAN single point with band energies, 4 runs (12 atoms, 196 k-points): from 9 s (bands at 98 k-points) to 20 s (bands at 320 k-points) on 16 vCPUs (AMD EPYC), summing to 65 s.", "BoltzTraP2, band interpolation and Boltzmann transport, 3 runs (12 atoms, 6 bands): from 6 s (42 irreducible k-points) to 12 s (266 irreducible k-points) on 4 vCPUs (AMD EPYC), summing to 24 s.", "Together these used 20 vCPU-minutes."]}}